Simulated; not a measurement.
{"series": "Splitting the dimer of M(OH)2, in the gas", "what_changes": "the central atom, M", "about": "These values are gathered from the members' own records, and the series may have further members that aren't given here. A pair of members is compared in the methods that have both. The methods disagree on it if two put it in opposite orders, each by more than any stated margin, and it's otherwise too close to tell if one is within that margin. Signs are counted likewise. A percentage is null where the mean size is within the margin. Agreement between methods doesn't show that they're right.", "quantities": [{"quantity": "the reaction's enthalpy at 298 K, in kJ/mol", "methods_and_checks": ["Single points, in Gaussian bases, on PBE0-D3(BJ) structures, with shared vibrational and spin–orbit terms. CCSD(T) is in a triple-zeta basis, with MP2's correction to quadruple zeta. A member may never have been made. The check that follows covers only the members that are marked as within it. On 20 measured enthalpies of splitting dimers (halides of Li, Na, K, Al, Ga, In, Sn and Fe, and Al2Me6), ωB97M-V is off by a mean of 5 kJ/mol (3.1%), and passes the marks that were set beforehand."], "members": [{"member": "Be(OH)2", "note": "The dimer is bridged by 2 OH.", "ωB97M-V": 211.4, "PBE0-D3(BJ)": 217.2, "r²SCAN-D4": 219.7, "ωB97M(2)": 212.3, "CCSD(T)": 218.8}, {"member": "Mg(OH)2", "note": "The dimer is bridged by 2 OH.", "ωB97M-V": 283.7, "PBE0-D3(BJ)": 285.9, "r²SCAN-D4": 290.7, "ωB97M(2)": 287.0, "CCSD(T)": 291.8}, {"member": "Ca(OH)2", "note": "The dimer is bridged by 2 OH.", "ωB97M-V": 254.3, "PBE0-D3(BJ)": 252.4, "r²SCAN-D4": 252.7, "ωB97M(2)": 258.0, "CCSD(T)": 265.9}, {"member": "Sr(OH)2", "note": "The dimer is bridged by 3 OH.", "ωB97M-V": 248.8, "PBE0-D3(BJ)": 239.3, "r²SCAN-D4": 246.1, "ωB97M(2)": 253.3, "CCSD(T)": 265.1}, {"member": "Ba(OH)2", "note": "The dimer is bridged by 3 OH.", "ωB97M-V": 215.1, "PBE0-D3(BJ)": 198.3, "r²SCAN-D4": 203.9, "ωB97M(2)": 217.4, "CCSD(T)": 220.4}, {"member": "Zn(OH)2", "note": "The dimer is bridged by 2 OH.", "ωB97M-V": 150.2, "PBE0-D3(BJ)": 143.5, "r²SCAN-D4": 144.7, "ωB97M(2)": 150.1, "CCSD(T)": 167.9}, {"member": "Cd(OH)2", "note": "The dimer is bridged by 2 OH. In PBE0-D3(BJ), [Cd(OH)2]2 keeps 1 stray imaginary mode, of up to 49i cm⁻¹, which pushing the atoms that way didn't remove.", "ωB97M-V": 146.5, "PBE0-D3(BJ)": 130.4, "r²SCAN-D4": 134.6, "ωB97M(2)": 143.1, "CCSD(T)": 142.8}, {"member": "Ge(OH)2", "note": "The dimer is bridged by 2 OH.", "ωB97M-V": 93.3, "PBE0-D3(BJ)": 91.8, "r²SCAN-D4": 94.4, "ωB97M(2)": 89.1, "CCSD(T)": 88.5}, {"member": "Sn(OH)2", "note": "The dimer is bridged by 2 OH.", "ωB97M-V": 157.1, "PBE0-D3(BJ)": 146.7, "r²SCAN-D4": 156.0, "ωB97M(2)": 153.6, "CCSD(T)": 154.5}, {"member": "Pb(OH)2", "note": "The dimer is bridged by 2 OH.", "ωB97M-V": 168.7, "PBE0-D3(BJ)": 161.6, "r²SCAN-D4": 168.3, "ωB97M(2)": 166.3, "CCSD(T)": 167.6}], "agreement": {"margin": 4.0, "all methods": {"on_each_member's_sign": {"agree": 10, "disagree": 0}, "on_each_pair's_order": {"agree": 40, "disagree": 2, "too_close_to_tell": 3}}, "PBE0-D3(BJ) against ωB97M-V": {"on_each_member's_sign": {"agree": 10, "disagree": 0}, "on_each_pair's_order": {"agree": 42, "disagree": 0, "too_close_to_tell": 3}, "mean_difference": -6.2, "mean_absolute_difference_as_percent_of_the_mean_size": 4.0, "mean_absolute_difference_in_changes_between_members_as_percent_of_their_mean_size": 12.6}, "r²SCAN-D4 against ωB97M-V": {"on_each_member's_sign": {"agree": 10, "disagree": 0}, "on_each_pair's_order": {"agree": 43, "disagree": 0, "too_close_to_tell": 2}, "mean_difference": -1.8, "mean_absolute_difference_as_percent_of_the_mean_size": 2.6, "mean_absolute_difference_in_changes_between_members_as_percent_of_their_mean_size": 11.0}, "ωB97M(2) against ωB97M-V": {"on_each_member's_sign": {"agree": 10, "disagree": 0}, "on_each_pair's_order": {"agree": 42, "disagree": 0, "too_close_to_tell": 3}, "mean_difference": 0.11, "mean_absolute_difference_as_percent_of_the_mean_size": 1.5, "mean_absolute_difference_in_changes_between_members_as_percent_of_their_mean_size": 5.6}, "CCSD(T) against ωB97M-V": {"on_each_member's_sign": {"agree": 10, "disagree": 0}, "on_each_pair's_order": {"agree": 40, "disagree": 1, "too_close_to_tell": 4}, "mean_difference": 5.42, "mean_absolute_difference_as_percent_of_the_mean_size": 4.1, "mean_absolute_difference_in_changes_between_members_as_percent_of_their_mean_size": 13.9}}}]}